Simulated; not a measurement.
{"formula": "C8H10N2O2", "space_group": "P2_1", "property": "spin–orbit splittings at the band edges", "method": {"name": "r²SCAN with spin–orbit coupling", "program": "dft", "known_error": "In our tests on 11 semiconductors with no atom heavier than tellurium, r²SCAN's split-off energies were typically 5% under the measured ones (in Carrier and Wei, arXiv:cond-mat/0403409), while its gaps are usually too narrow, and its spin splittings have had only one test against measurement (Sakano et al., arXiv:1205.3005)."}, "notes": ["The bands, and so the gap, were made self-consistent with spin–orbit coupling, with no atom moved.", "Coordinates of k are in the reciprocal axes of the conventional cell.", "The remaining notes are on the crystal's structure and ground state.", "In a crystal of molecules, the gap in r²SCAN+rVV10 was typically 35 to 45% narrower than by G₀W₀ in our tests."], "structure": {"cell": {"a": 6.312, "b": 3.968, "c": 15.626, "beta": 98.78}, "sites": [["C", "2a", 0.0019, 0, 0.3537], ["C", "2a", 0.0677, 0.0495, 0.2734], ["C", "2a", 0.1304, 0.1199, 0.4279], ["C", "2a", 0.2271, 0.2375, 0.7993], ["C", "2a", 0.2561, 0.2261, 0.2673], ["C", "2a", 0.2976, 0.0597, 0.884], ["C", "2a", 0.3187, 0.2929, 0.4227], ["C", "2a", 0.38, 0.3464, 0.3419], ["H", "2a", 0.033, 0.2224, 0.9389], ["H", "2a", 0.081, 0.075, 0.4904], ["H", "2a", 0.145, 0.3672, 0.6404], ["H", "2a", 0.1931, 0.041, 0.7498], ["H", "2a", 0.3004, 0.6897, 0.0086], ["H", "2a", 0.3027, 0.2697, 0.2043], ["H", "2a", 0.3289, 0.0353, 0.0646], ["H", "2a", 0.3615, 0.3911, 0.7846], ["H", "2a", 0.4154, 0.3893, 0.4808], ["H", "2a", 0.4748, 0.9865, 0.6632], ["O", "2a", 0.0432, 0.4371, 0.8031], ["O", "2a", 0.463, 0.8866, 0.8917], ["N", "2a", 0.1753, 0.0905, 0.9458], ["N", "2a", 0.2205, 0.9009, 0.0228]], "relaxed_in": "r²SCAN+rVV10", "starting_structure": "a measured one from the Crystallography Open Database"}, "values": {"r²SCAN_gap_without_the_coupling_eV": 4.16, "r²SCAN_gap_with_the_coupling_eV": 4.16, "valence_top_at": "zone-boundary point k = (0, 0, 0.5)", "conduction_bottom_at": "near k = (0.5, 0.5, −0.33)", "valence_spin_splitting_meV": 0, "valence_spin_splitting_coefficient_α_eV_Å": "under 0.05", "conduction_spin_splitting_meV": 0}, "ground_state": {"method": "r²SCAN+rVV10", "program": "dft", "energy_above_hull_meV_per_atom": 231, "magnetic_order": "none"}, "notes_on_the_results": {"notes": ["Without the coupling, neither edge is a threefold level that lies clear of the other bands, so no split-off energy is given.", "Spins at the valence edge: the band's two branches lie within 1 meV of each other. Near the zone-boundary point k = (0, 0, 0.5) they have no splitting that is linear in k, or one with a coefficient under 0.05 eV Å.", "Spins at the conduction edge: the band's two branches lie within 1 meV of each other. At the zone-boundary point k = (0.5, 0.5, −0.5) the level is fourfold, or nearly, so no one linear coefficient describes it."]}, "run_times": {"this_property": ["r²SCAN single point (44 atoms, 24 k-points): 28 s on 4 vCPUs (Intel Xeon).", "r²SCAN single point (44 atoms, 100 k-points): 9 s on 16 vCPUs (AMD EPYC).", "r²SCAN single point with band energies, 2 runs (44 atoms, 24 k-points): 14 s (bands at 68 k-points) and 14 s (bands at 30 k-points) on 16 vCPUs (AMD EPYC).", "r²SCAN+SOC single point with band energies (44 atoms, 24 k-points, with a search for the band edges over many further k-points): 61 s on 16 vCPUs (AMD EPYC).", "Together these used 28 vCPU-minutes."]}}